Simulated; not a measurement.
{"formula": "Ba3LaAu4", "space_group": "Pm", "property": "orbital make-up of the electronic states", "method": {"name": "r²SCAN, with Löwdin's projections of the states", "program": "our DFT code", "known_error": "In our tests on 61 crystals, our DFT code and VASP agreed within 0.05 eV on a centre and 1 point on a share nine times in ten, but another choice of orbitals often changes a share by 10 to 60% of itself, and typically moves a centre by 0.1 eV, or by 0.3 for an early metal's d and 0.7 for a metal's p."}, "notes": ["Our DFT code projects the states on free atoms' orbitals, made orthogonal by Löwdin's method, and our own script averages over energy, so counts and shares are approximate.", "A shell's centre is the mean energy of the middle 80% of its filled states, over all its element's atoms, and its marks are the means around their 10% and 90% points. Its count includes its share of the bonds, so a formally empty shell has one too.", "Energies are from the Fermi level, and states are counted down to −12 eV, or −17 for Ba 5p and La 5d. A shell may have gaps between its marks, so its centre is a mean and needn't be a level. Weight in a distant band can pull a mark far out, and the centre too.", "Densities of states are of both spins, and are converged to about 5%, except beside narrow peaks and in dips. Those at the Fermi level are averaged over about 0.1 eV, so beside a steep edge they take in its tail.", "The rest of the states lies in shells that aren't named, such as most elements' outer s, or in no orbital, as between the atoms. Most metals' empty p shells aren't projected on, so their neighbours' counts and shares take in part of that weight.", "The empty d shell of Ba is projected on for the shares, and not for the counts.", "The d shells of Ba and La are wide enough to take in part of the neighbours' states, so their weight in the filled states and at the Fermi level can be too high.", "The f shell of La is empty in the free atom, so its count is mixed in from other states, and its weight in the filled states and at the Fermi level depends much on the projection.", "These states are calculated without spin–orbit coupling, which would split Au 5d and Ba 5p."], "structure": {"cell": {"a": 6.246, "b": 5.041, "c": 8.067, "beta": 92.89}, "sites": [["Ba", "1a", 0, 0, 0], ["Ba", "1a", 0.2072, 0, 0.4952], ["Ba", "1b", 0.4958, 0.5, 0.8769], ["La", "1b", 0.7069, 0.5, 0.3702], ["Au", "1a", 0.5248, 0, 0.1702], ["Au", "1a", 0.7099, 0, 0.6215], ["Au", "1b", 0.2021, 0.5, 0.2348], ["Au", "1b", 0.9761, 0.5, 0.7111]], "relaxed_in": "r²SCAN", "starting_structure": "a calculated one from the Open Quantum Materials Database"}, "values": {"filled_shells": {"Ba 5p": {"electrons_per_atom": 6.0, "centre_eV": -14.16, "lower_mark_eV": -14.5, "upper_mark_eV": -13.9}, "La 5d": {"electrons_per_atom": 2.4, "centre_eV": -2.17, "lower_mark_eV": -5.3, "upper_mark_eV": -0.2}, "La 4f": {"electrons_per_atom": 0.1, "centre_eV": -2.69, "lower_mark_eV": -5.1, "upper_mark_eV": -0.2}, "Au 5d": {"electrons_per_atom": 9.8, "centre_eV": -4.7, "lower_mark_eV": -5.3, "upper_mark_eV": -4.1}}, "states_at_the_fermi_level_per_eV_per_atom": 0.72, "mean_states_per_eV_per_atom_in_ranges_from_the_fermi_level": {"−1.5 to 0 eV": 0.42, "−0.3 to 0 eV": 0.63, "0 to 0.3 eV": 0.83, "0 to 1.5 eV": 1.14}, "shares_at_the_fermi_level_percent": {"Ba 5d": 41, "La 5d": 27, "Au 5d": 3, "La 4f": 2, "the rest": 27}, "states_at_the_fermi_level_per_eV_per_atom_of_its_element": {"Ba 5d": 0.79, "La 5d": 1.55, "La 4f": 0.11, "Au 5d": 0.042}}, "ground_state": {"method": "r²SCAN", "program": "our DFT code", "energy_above_hull_meV_per_atom": 30, "magnetic_order": "none"}, "notes_on_the_results": {"notes": ["Within 1.5 eV of the Fermi level the density of states, per eV and atom and averaged over about 0.1 eV, is highest (2.82) at the upper end of that range. Unaveraged, it is under 0.002, as in a gap or a very light band, from about −2.18 to −1.43 eV."]}, "run_times": {"this_property": ["Our DFT code, r²SCAN single point with density of states, 2 runs (8 atoms, 210 k-points, 1,144-point k-mesh for the density of states): 71 to 80 s each on 16 vCPUs (AMD EPYC).", "Of these, the runs added for the analysis of the shells (methods run: r²SCAN) used 19 vCPU-minutes.", "Of these, the runs added for the analysis of the Fermi level (methods run: r²SCAN) used 21 vCPU-minutes.", "A calculation may also rest on runs that weren't added for it."]}}